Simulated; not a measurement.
{"formula": "AgCrTiS4", "space_group": "I2_12_12_1", "property": "relaxed structure and formation energy", "method": {"name": "r²SCAN", "program": "dft", "known_error": "On compounds other than oxides and halides in our tests, it missed measured formation enthalpies by 0.06 eV per atom and volumes by 1.6% on average. Its competing phases and elements may have used any of our builds. Put on one zero, their energies agreed within 0.13 meV per atom in nine of ten, but about one magnetic run in fifty ended in another state."}, "notes": ["A learned potential took the relaxation's first steps, and DFT finished it. No distortion of lower symmetry was looked for, except any that an order of spins or orbitals brings, so the crystal may be unstable against one.", "The hull is built from a list of measured and predicted phases of these elements, in the same method. Most of those were relaxed by a learned potential and then loosely by DFT, which in a few left the potential's cell as it was.", "In our tests the cohesive energies of 22 transition metals missed by 0.4 eV per atom on average, and a compound carries its elements' errors in proportion.", "A label such as S1 counts that element's sites, in the structure's order.", "The formation energy is relative to fcc Ag, antiferromagnetic bcc Cr, ω-Ti (lower in r²SCAN than its usual form) and orthorhombic S₈.", "The relaxed crystal is itself among the listed phases, one from the Materials Project.", "Its gap is called direct or indirect in the zone of the magnetic cell, which is twice as large as the crystal's primitive cell and folds its bands.", "r²SCAN can choose the wrong magnetic order, or give one to a crystal that really has none."], "caution": "Some of these results are doubtful; see the notes after them.", "structure": {"cell": {"a": 7.219, "b": 7.323, "c": 10.188}, "sites": [["Ag", "4c", 0, 0.25, 0.1273], ["Cr", "4a", 0.4984, 0, 0.25], ["Ti", "4b", 0.25, 0.766, 0], ["S", "8d", 0.003, 0.4764, 0.5114], ["S", "8d", 0.2201, 0.2516, 0.7376]], "relaxed_in": "r²SCAN", "before_relaxation": {"source": "a calculated one from the Materials Project", "space_group": "C2", "cell": {"a": 12.58, "b": 7.263, "c": 7.366, "beta": 125.72}, "sites": [["Ag", "4c", 0.1214, 0, 0.3732], ["Cr", "2a", 0, 0.5096, 0], ["Cr", "2b", 0, 0.5083, 0.5], ["Ti", "4c", 0.2428, 0.2904, 0.9867], ["S", "4c", 0.0088, 0.2888, 0.759], ["S", "4c", 0.0161, 0.7245, 0.7656], ["S", "4c", 0.2377, 0.5185, 0.214], ["S", "4c", 0.2375, 0.521, 0.7585]]}}, "values": {"formation_energy_eV_per_atom": -1.063, "energy_above_hull_meV_per_atom": 4, "cohesive_energy_eV_per_atom": 4.33, "band_gap_eV": 0.18, "gap_is_direct": true, "least_direct_gap_eV": 0.18, "density_g_per_cm3": 4.14, "volume_Å3_per_atom": 19.23, "magnetic_order": "antiferromagnetic", "kind_of_order_is_decided_in_this_method": true, "net_moment_μB_per_formula_unit": 0.0, "dimensions_of_bonding": 3, "is_polar": false, "nearest_neighbours_Å": {"Ti–S": 2.39, "Cr–S": 2.43, "Ag–S": 2.45}, "neighbours": {"Ag": "4 S at 2.45 Å [AgS₄ tetrahedron]", "Cr": "6 S (4 at 2.43 and 2 at 2.44 Å) [CrS₆ octahedron, angles 82 to 99°]", "Ti": "6 S (2 at 2.39, 2 at 2.43 and 2 at 2.52 Å) [TiS₆ octahedron, angles 82 to 100°]", "S1": "2 Ti at 2.39 and 2.52 Å, 1 Cr at 2.44 Å and 1 Ag at 2.45 Å", "S2": "2 Cr at 2.43 Å, 1 Ti at 2.43 Å and 1 Ag at 2.45 Å"}, "shortest_distances_of_other_pairs_Å": {"Cr–Ti": 3.55, "Ti–Ti": 3.62, "Cr–Cr": 3.66}, "lowest_mixture_of_other_formulas": [{"formula": "AgCrS2", "space_group": "R-3m", "share_of_atoms": 0.571, "formation_energy_eV_per_atom": -0.744, "structure_is_by_analogy": true}, {"formula": "TiS2", "space_group": "P-3m1", "share_of_atoms": 0.429, "formation_energy_eV_per_atom": -1.498, "structure_is_from": "the Materials Project"}], "energy_above_that_mixture_meV_per_atom": 4}, "notes_on_the_results": {"notes": ["The crystal's relaxation began in space group C2 with 14 atoms in the primitive cell, and ended within 0.03 Å of the higher symmetry of space group I2_12_12_1.", "Through its 4 S, Ag shares corners with 6 Cr and 6 Ti. Through its 6 S, Cr shares edges with 2 Cr and 4 Ti, and corners with 6 Ag. Through its 6 S, Ti shares edges with 4 Cr and 2 Ti, and corners with 6 Ag.", "The AgCrS₂ in the mixture lies 14 meV per atom below a measured form, which is in space group R3m (COD 1534298).", "Another structure of this formula, one from the Materials Project in space group C2, is level with the crystal, and has nearly the same volume.", "Calculated moments can open a gap as narrow as this crystal's in one that is really a metal, as r²SCAN's do in TaSe₂, though a real gap may also be wider."]}, "run_times": {"relaxation_and_ground_state": ["The learned potential PET-OMat, first guess at the structure, which DFT may not use (14 atoms): 9 s on 4 vCPUs (Intel Xeon).", "r²SCAN single point, 6 runs (14 atoms, 48 k-points): from 12 s (light settings) to 45 s (spin-polarised) on 4 vCPUs (AMD EPYC), summing to 2.5 min.", "r²SCAN single point, 9 runs (spin-polarised): from 12 s to 20 s (both of those: 28 atoms, 24 k-points, light settings) on 16 vCPUs (AMD EPYC), summing to 2.5 min.", "r²SCAN relaxation, 5 runs (spin-polarised): from 20 s (14 atoms, 144 k-points, 2 steps) to 73 s (28 atoms, 36 k-points, 8 steps) on 16 vCPUs (AMD EPYC), summing to 3.8 min.", "r²SCAN single point with band energies, 2 runs (28 atoms, 72 k-points, spin-polarised): 56 s (bands at 5 k-points) and 94 s (bands at 91 k-points) on 16 vCPUs (AMD EPYC).", "Together these used 2.5 vCPU-hours."]}}